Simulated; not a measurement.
{"formula": "MnV3S8", "space_group": "P6_3mc", "property": "phonon spectrum", "method": {"name": "harmonic phonons by finite displacements in r²SCAN", "program": "The DFT code for the forces and phonopy 4.13 for the interpolation, with our own scripts for the force constants and sums", "known_error": "In our tests on crystals that r²SCAN makes magnetic metals, the highest optical frequency at Γ, without any longitudinal shift, was typically 4% from the measured one and at worst 19% (12 crystals), but it gave a stable ferromagnet (hcp Co) a large imaginary mode in two programs."}, "notes": ["The force constants are from frozen waves at 4 distinct wavevectors, on a superlattice that is at least 13 Å across.", "The electrons are smeared by 0.15 eV, which weakens any anomaly that comes from the Fermi surface.", "The sums over the modes are given whether or not the crystal survives to each temperature, and leave out anharmonicity, thermal expansion, the electrons' part and the spins' part.", "The k-points can move a metal's low modes far: in our tests a denser mesh raised one by half in one metal, and made a large imaginary one real in another.", "An instability that the Fermi surface causes between the calculated wavevectors could be missed, as could a weak one to a uniform strain.", "The Debye temperature is that of a Debye spectrum with the same mean frequency, and can lie far from the usual one, which rests on the sound waves.", "The dispersion's lines are in the reciprocal axes of the conventional cell, and run from Γ up to the wave that doubles the primitive cell. A point with * is interpolated, which is least sure for the lowest branches, and can make a real mode imaginary.", "The remaining notes are on the crystal's structure and ground state.", "r²SCAN can give a metal moments that are too large, or that the real one lacks, and can choose the wrong order."], "caution": "Some of these results are doubtful; see the notes after them.", "structure": {"cell": {"a": 6.748, "c": 11.079}, "sites": [["Mn", "2b", "1/3", "2/3", 0], ["V", "6c", 0.1818, 0.8182, 0.2685], ["S", "2a", 0, 0, 0.1628], ["S", "2b", "1/3", "2/3", 0.403], ["S", "6c", 0.1694, 0.8306, 0.8732], ["S", "6c", 0.4897, 0.5103, 0.1307]], "relaxed_in": "r²SCAN", "starting_structure": "a calculated one from the Alexandria database"}, "values": {"has_imaginary_modes": false, "highest_frequency_cm-1": 424, "optical_frequencies_at_gamma_cm-1": [65, 65, 74, 84, 113, 113, 113, 127, 127, 136, 136, 137, 137, 156, 156, 159, 162, 162, 166, 177, 188, 206, 206, 207, 212, 216, 217, 217, 217, 238, 238, 238, 238, 254, 256, 256, 256, 256, 259, 266, 272, 274, 274, 281, 281, 292, 292, 293, 298, 298, 301, 302, 302, 316, 316, 332, 332, 340, 340, 343, 344, 345, 345, 352, 352, 358, 364, 414, 424], "frequencies_at_zone_boundary_cm-1": {"A": [44, 44, 44, 44, 74, 74, 80, 80, 123, 123, 123, 123, 134, 134, 134, 134, 159, 159, 159, 159, 161, 161, 190, 190, 213, 213, 213, 213, 213, 213, 214, 214, 238, 238, 238, 238, 256, 256, 256, 256, 257, 257, 269, 269, 276, 276, 276, 276, 294, 294, 294, 294, 299, 299, 310, 310, 310, 310, 336, 336, 336, 336, 342, 342, 349, 349, 349, 349, 361, 361, 419, 419], "M": [73, 74, 76, 92, 94, 101, 104, 110, 119, 123, 133, 135, 142, 145, 147, 156, 158, 158, 158, 160, 174, 174, 175, 178, 184, 189, 190, 204, 208, 218, 221, 224, 236, 237, 242, 242, 253, 258, 263, 264, 266, 266, 271, 271, 275, 278, 284, 285, 287, 289, 292, 295, 299, 301, 304, 310, 315, 316, 320, 328, 330, 332, 335, 336, 340, 342, 344, 351, 359, 364, 410, 411], "L": [75, 75, 75, 75, 103, 103, 109, 109, 128, 128, 134, 134, 137, 137, 148, 148, 159, 159, 163, 163, 168, 168, 182, 182, 183, 183, 196, 196, 214, 214, 222, 222, 237, 237, 242, 242, 255, 255, 264, 264, 269, 269, 270, 270, 278, 278, 285, 285, 288, 288, 290, 290, 302, 302, 306, 306, 316, 316, 326, 326, 332, 332, 334, 334, 341, 341, 348, 348, 361, 361, 410, 410]}, "dispersion_cm-1": {"(ζ, 0, 0)": {"ζ = 0": [0, 0, 0, 65, 65, 74, 84, 113, 113, 113, 127, 127, 136, 136, 137, 137, 156, 156, 159, 162, 162, 166, 177, 188, 206, 206, 207, 212, 216, 217, 217, 217, 238, 238, 238, 238, 254, 256, 256, 256, 256, 259, 266, 272, 274, 274, 281, 281, 292, 292, 293, 298, 298, 301, 302, 302, 316, 316, 332, 332, 340, 340, 343, 344, 345, 345, 352, 352, 358, 364, 414, 424], "ζ = 1/4*": [44, 45, 75, 78, 91, 94, 97, 99, 118, 120, 122, 129, 135, 137, 140, 142, 155, 156, 158, 163, 165, 177, 179, 183, 194, 200, 202, 206, 213, 218, 218, 220, 239, 240, 241, 245, 250, 252, 253, 255, 263, 266, 271, 275, 276, 278, 283, 283, 287, 289, 291, 299, 299, 299, 300, 308, 314, 317, 327, 329, 336, 337, 338, 340, 344, 345, 346, 351, 361, 363, 411, 419], "ζ = 1/2": [73, 74, 76, 92, 94, 101, 104, 110, 119, 123, 133, 135, 142, 145, 147, 156, 158, 158, 158, 160, 174, 174, 175, 178, 184, 189, 190, 204, 208, 218, 221, 224, 236, 237, 242, 242, 253, 258, 263, 264, 266, 266, 271, 271, 275, 278, 284, 285, 287, 289, 292, 295, 299, 301, 304, 310, 315, 316, 320, 328, 330, 332, 335, 336, 340, 342, 344, 351, 359, 364, 410, 411]}, "(ζ, ζ, 0)": {"ζ = 0": [0, 0, 0, 65, 65, 74, 84, 113, 113, 113, 127, 127, 136, 136, 137, 137, 156, 156, 159, 162, 162, 166, 177, 188, 206, 206, 207, 212, 216, 217, 217, 217, 238, 238, 238, 238, 254, 256, 256, 256, 256, 259, 266, 272, 274, 274, 281, 281, 292, 292, 293, 298, 298, 301, 302, 302, 316, 316, 332, 332, 340, 340, 343, 344, 345, 345, 352, 352, 358, 364, 414, 424], "ζ = 1/3*": [84, 84, 84, 96, 96, 103, 112, 124, 124, 124, 126, 129, 129, 146, 147, 147, 149, 149, 164, 164, 170, 173, 174, 174, 194, 201, 201, 204, 210, 210, 222, 227, 227, 232, 248, 248, 259, 259, 260, 263, 267, 268, 268, 270, 271, 271, 282, 282, 284, 292, 298, 298, 301, 305, 306, 306, 310, 310, 326, 330, 330, 334, 339, 339, 340, 342, 342, 343, 360, 360, 409, 409], "ζ = 1/2": [73, 74, 76, 92, 94, 101, 104, 110, 119, 123, 133, 135, 142, 145, 147, 156, 158, 158, 158, 160, 174, 174, 175, 178, 184, 189, 190, 204, 208, 218, 221, 224, 236, 237, 242, 242, 253, 258, 263, 264, 266, 266, 271, 271, 275, 278, 284, 285, 287, 289, 292, 295, 299, 301, 304, 310, 315, 316, 320, 328, 330, 332, 335, 336, 340, 342, 344, 351, 359, 364, 410, 411]}, "(0, 0, ζ)": {"ζ = 0": [0, 0, 0, 65, 65, 74, 84, 113, 113, 113, 127, 127, 136, 136, 137, 137, 156, 156, 159, 162, 162, 166, 177, 188, 206, 206, 207, 212, 216, 217, 217, 217, 238, 238, 238, 238, 254, 256, 256, 256, 256, 259, 266, 272, 274, 274, 281, 281, 292, 292, 293, 298, 298, 301, 302, 302, 316, 316, 332, 332, 340, 340, 343, 344, 345, 345, 352, 352, 358, 364, 414, 424], "ζ = 1/4*": [23, 23, 39, 59, 59, 76, 83, 102, 116, 116, 127, 127, 134, 134, 136, 136, 157, 157, 159, 161, 161, 164, 184, 190, 208, 208, 209, 212, 215, 216, 216, 217, 238, 238, 238, 238, 255, 256, 256, 256, 256, 258, 267, 271, 274, 274, 279, 279, 293, 293, 295, 296, 296, 301, 305, 305, 314, 314, 333, 333, 339, 339, 343, 343, 346, 346, 351, 351, 359, 363, 416, 422], "ζ = 1/2": [44, 44, 44, 44, 74, 74, 80, 80, 123, 123, 123, 123, 134, 134, 134, 134, 159, 159, 159, 159, 161, 161, 190, 190, 213, 213, 213, 213, 213, 213, 214, 214, 238, 238, 238, 238, 256, 256, 256, 256, 257, 257, 269, 269, 276, 276, 276, 276, 294, 294, 294, 294, 299, 299, 310, 310, 310, 310, 336, 336, 336, 336, 342, 342, 349, 349, 349, 349, 361, 361, 419, 419]}}, "density_of_states": {"bin_width_cm-1": 25, "percent_of_modes": [0, 1, 3, 4, 6, 8, 9, 6, 8, 6, 11, 12, 8, 13, 3, 0, 3]}, "mean_frequency_cm-1": 234, "mean_frequency_by_element_cm-1": {"Mn": 206, "V": 205, "S": 248}, "debye_temperature_of_the_mean_frequency_K": 449, "widest_gap_cm-1": 44, "branch_groups": [{"branches": 68, "range_cm-1": [0, 352], "kinetic_energy_percent": {"S": 67, "V": 25}}, {"branches": 2, "range_cm-1": [358, 364], "kinetic_energy_percent": {"S": 71, "V": 23}}, {"branches": 2, "range_cm-1": [408, 424], "kinetic_energy_percent": {"S": 63, "V": 37}}], "zero_point_energy_meV_per_atom": 43.5, "vibrational_free_energy_meV_per_atom": {"50 K": 43, "100 K": 41, "200 K": 29, "298 K": 7, "600 K": -102, "1000 K": -304}, "vibrational_entropy_J_per_K_mol_atoms": {"50 K": 1.5, "100 K": 6.5, "200 K": 17.3, "298 K": 25.7, "600 K": 42.1, "1000 K": 54.6}, "isochoric_heat_capacity_J_per_K_mol_atoms": {"50 K": 3.7, "100 K": 11.3, "200 K": 19.5, "298 K": 22.2, "600 K": 24.2, "1000 K": 24.7}, "isochoric_specific_heat_at_298_K_J_per_g_K": 0.574, "mean_on_site_force_constant_N_per_m": {"Mn": 162, "V": 154, "S": 129}, "rms_displacement_along_one_axis_at_298_K_Å": {"Mn": 0.084, "V": 0.09, "S": 0.089}, "rms_displacement_along_one_axis_at_0_K_Å": {"Mn": 0.043, "V": 0.046, "S": 0.051}, "rms_displacement_by_axis_at_298_K_Å": {"Mn": {"c": 0.083, "perpendicular to c": 0.085}, "V": {"c": 0.094, "perpendicular to c": 0.089}, "S": {"c": 0.092, "perpendicular to c": 0.087}}}, "ground_state": {"method": "r²SCAN", "program": "dft", "energy_above_hull_meV_per_atom": 70, "magnetic_order": "ferromagnetic"}, "notes_on_the_results": {"notes": ["The zone's boundary is listed only where a wave doubles the cell. The softest mode there has 54% of its kinetic energy on S and 37% on V, and moves the atoms mostly perpendicular to c.", "It's calculated as a metal, without LO–TO splitting, so if the real crystal has a gap, the top of each band of modes may be too low.", "The forces are those of its calculated ferromagnetic order at 0 K.", "The remaining notes are on the crystal's structure and ground state.", "The ground state's bands, in r²SCAN, touch or overlap only slightly, and that functional can close a real gap."]}, "run_times": {"this_property": ["r²SCAN single point, 70 runs (spin-polarised): from 53 s (24 atoms, 144 k-points) to 11 min (48 atoms, 72 k-points) on 16 vCPUs, summing to 6.6 h.", "phonopy, phonon spectrum and thermal properties from given force constants (24 atoms): 2 s on 4 vCPUs (Intel Xeon).", "phonopy, phonon density of states from given force constants (24 atoms): 2 s on 4 vCPUs (Intel Xeon).", "phonopy, phonon dispersion from given force constants (24 atoms): 2 s on 4 vCPUs (Intel Xeon).", "Together these used 106 vCPU-hours."]}}